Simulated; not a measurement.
{"formula": "MnGe", "space_group": "P2_13", "property": "lattice thermal conductivity", "of": {"temperature_K": 300}, "method": {"name": "the phonons' Boltzmann equation with three-phonon, four-phonon and isotope scattering but none by electrons or spins, and wave-like tunnelling between branches, on forces from r²SCAN", "program": "The DFT code, phono3py 4.13 and FourPhonon 1.3, with our own scripts for the force constants", "known_error": "In our test on six metals, against the lattice's part in published calculations that have the electrons' scattering, three came within 15% and three were about 2 to 4 times too high, and four carbides and nitrides that we checked for their high values were 4 to 9 times too high."}, "notes": ["The conductivity is a mean over directions, for the perfect lattice as it is at 0 K, whether or not that survives to this temperature.", "The force constants were fitted to the forces in 54 randomly displaced supercells, without the long-range forces of Born charges, which need a gap.", "In r²SCAN the crystal has no gap, or one of under 0.1 eV. Heat that electrons carry, which is most of a good metal's, is left out, and so is their scattering of phonons. In our test, InAs, InSb and black phosphorus, whose calculated gaps are under 0.1 eV, came within 13% of their measured conductivities. Cu, TiC and θ-TaN came within 15% of the lattice's part in published calculations that have that scattering, but W was 4 times as high. Al was about 2 to 3.5 times as high as published even without it. TiN, HfN, TaC and NbC, which were checked for their high values, were 4 to 9 times as high as published lattice parts.", "The strongest bonds set the cubic forces' share, which says little of a loosely held atom.", "The carriers' medians are weighted by the heat that each mode carries, and that of the free path needn't be the product of the other two. These medians follow whichever modes still carry the heat, so more scattering can raise them.", "Branches are counted from the lowest at each wavevector.", "The phonons' mesh has 1,331 wavevectors, and a listed mode's share of the heat is that of all its equivalent wavevectors together. The modes nearest Γ also stand for the longer waves that the mesh misses, so their shares, and those of the lowest frequencies, depend on the mesh.", "Tunnelling between branches is in the conductivity, and is left out of the shares of the heat and of the medians. Tunnelling isn't calculated again for any figure in grains, with one isotope or without four-phonon scattering.", "The grains' walls are taken to scatter every phonon.", "The heat capacity and the diffusivity too are the vibrations' alone.", "The supercells' electrons are smeared by 0.2 eV, which weakens any anomaly that comes from the Fermi surface.", "Wavevectors q are in the reciprocal axes of the conventional cell.", "The remaining notes are on the crystal's structure and ground state.", "A real form can lie above another if it is made at high pressure or temperature. DFT can also misrank two forms, as r²SCAN puts rutile above anatase, and hcp Co above bcc.", "A non-collinear magnetic order, of which none was calculated, may be lower.", "r²SCAN can give a metal moments that are too large, or that the real one lacks, and can choose the wrong order.", "r²SCAN's large moments on Mn made several metals' volumes over 5% too large in our tests."], "caution": "Some of these results are doubtful; see the notes after them.", "structure": {"cell": {"a": 4.855}, "sites": [["Mn", "4a", 0.3619, 0.3619, 0.3619], ["Ge", "4a", 0.6558, 0.6558, 0.6558]], "relaxed_in": "r²SCAN", "starting_structure": "a calculated one from the Materials Project"}, "values": {"conductivity_W_per_m_K": 3.6, "isotopically_pure_conductivity_W_per_m_K": 3.6, "conductivity_in_100_nm_grains_W_per_m_K": 2.6, "lattice_thermal_diffusivity_mm2_per_s": 1.3, "isochoric_heat_capacity_MJ_per_m3_K": 2.73, "heat_carriers": {"median_free_path_nm": 30, "median_speed_km_per_s": 2.5, "median_lifetime_ps": 8.6, "percent_of_heat_capacity_that_carries_half_the_heat": 0.83}, "frequency_below_which_heat_is_carried_cm-1": {"50%": 55, "90%": 133}, "percent_of_heat_by_frequency_cm-1": {"0 to 20": 8, "20 to 40": 21, "40 to 60": 24, "60 to 80": 19, "80 to 100": 12, "100 to 120": 2, "120 to 140": 5, "140 to 160": 2, "160 to 180": 1, "180 to 200": 3, "over 200": 2}, "percent_of_heat_by_branch": {"1": 28, "2": 26, "3": 29, "4": 2, "5": 0, "6": 0, "7 to 24": 14}, "modes_that_carry_the_most_heat": [{"branch": 3, "at": "q = (1/11, 1/11, 0)", "equivalent_wavevectors": 12, "frequency_cm-1": 41, "speed_km_per_s": 4.5, "lifetime_ps": 21, "percent_of_heat": 6.2}, {"branch": 3, "at": "q = (1/11, 0, 0)", "equivalent_wavevectors": 6, "frequency_cm-1": 29, "speed_km_per_s": 4.6, "lifetime_ps": 28, "percent_of_heat": 5.3}, {"branch": 2, "at": "q = (1/11, 0, 0)", "equivalent_wavevectors": 6, "frequency_cm-1": 18, "speed_km_per_s": 2.9, "lifetime_ps": 53, "percent_of_heat": 4.0}, {"branch": 1, "at": "q = (1/11, 0, 0)", "equivalent_wavevectors": 6, "frequency_cm-1": 18, "speed_km_per_s": 2.7, "lifetime_ps": 58, "percent_of_heat": 3.8}, {"branch": 1, "at": "q = (1/11, 1/11, 0)", "equivalent_wavevectors": 12, "frequency_cm-1": 25, "speed_km_per_s": 2.8, "lifetime_ps": 33, "percent_of_heat": 3.8}, {"branch": 3, "at": "q = (1/11, 1/11, 1/11)", "equivalent_wavevectors": 8, "frequency_cm-1": 49, "speed_km_per_s": 4.3, "lifetime_ps": 18, "percent_of_heat": 3.1}, {"branch": 3, "at": "q = (2/11, 1/11, 1/11)", "equivalent_wavevectors": 24, "frequency_cm-1": 68, "speed_km_per_s": 4.0, "lifetime_ps": 8.2, "percent_of_heat": 3.0}, {"branch": 2, "at": "q = (1/11, 1/11, 0)", "equivalent_wavevectors": 12, "frequency_cm-1": 26, "speed_km_per_s": 2.8, "lifetime_ps": 24, "percent_of_heat": 3.0}], "heat_capacity_weighted_anharmonic_linewidth_percent_of_frequency": 2.0, "cubic_forces_at_classical_thermal_displacements_percent_of_harmonic": 21, "four_phonon_percent_of_heat_carrying_phonons_scattering": 5, "tunnelling_percent_of_conductivity": 5}, "ground_state": {"method": "r²SCAN", "program": "dft", "energy_above_hull_meV_per_atom": 88, "magnetic_order": "antiferromagnetic"}, "notes_on_the_results": {"notes": ["The forces are those of the antiferromagnetic state that was calculated, at 0 K. Its spins then have less symmetry than the crystal, so the fit averages the force constants over their domains, and misses the harmonic forces by 10.3%. Heat that the spins carry is left out, and so is their scattering of phonons. That scattering would lower the lattice's part, above all where the spins are disordered.", "The conductivity would be 5% higher without four-phonon scattering, and 1% lower in the relaxation-time approximation.", "Our own correction for the longest sound waves, which phono3py's mesh samples poorly, gives 12% of the conductivity.", "A separate calculation of its harmonic spectrum, by frozen waves, found no imaginary mode at its own wavevectors.", "The remaining notes are on the crystal's structure and ground state.", "Another structure of this formula, one built by analogy with a form of NiGe, in space group P6_3/mmc, lies 57 meV per atom below the crystal.", "In its magnetic order, a distortion strains the crystal by up to 1.0% and shifts atoms by up to 0.04 Å, which is averaged out in the structure that is given."]}, "run_times": {"this_property": ["Drawing of randomly displaced supercells: 1 s on 4 vCPUs (AMD EPYC).", "r²SCAN single point, 58 runs (spin-polarised): from 52 s (48 atoms, 24 k-points) to 4.3 min (80 atoms, 48 k-points) on 16 vCPUs, summing to 1.9 h.", "phono3py and FourPhonon, phonon Boltzmann transport with three-phonon scattering and randomly sampled four-phonon processes, after a fit of force constants to given forces (8 atoms, 1,331 three-phonon q-points): 86 s on 16 vCPUs (Intel Xeon).", "Together these used 31 vCPU-hours."]}}